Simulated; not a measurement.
{"formula": "ScIrSb", "space_group": "Pnma", "property": "Mössbauer parameters", "of": {"nucleus": "121Sb"}, "method": {"name": "r²SCAN", "program": "dft", "known_error": "In our tests its isomer shifts missed 16 measured ones by 0.5 mm/s on average, and its quadrupole couplings missed 83 measured ones of various elements, three of them Sb's, by 10% in the median."}, "notes": ["The parameters are for atoms at rest. Velocities are for the γ ray of 37.13 keV. The coupling is eQVzz, for the ground level's tabulated quadrupole moment Q of −543 mb (Stone, IAEA, INDC(NDS)-0833, 2021).", "The isomer shift is against InSb, from the density at the nucleus by a straight line that is fitted to the measured shifts of 16 sites. In our tests that line put InSb itself at +0.47 mm/s, and not at zero. How well it ranks similar crystals hasn't been tested.", "Spin–orbit coupling is left out, which can move the gradients at and beside Ir and Sb. In our tests it moved some heavy elements' by next to nothing, and Bi's in Bi₂Se₃ by over half."], "values": {"sites": {"Sb": {"isomer_shift_mm_per_s": 2.66, "quadrupole_coupling_mm_per_s": -3.46, "Vzz_1e21_V_per_m2": 7.88, "asymmetry": 0.3, "Vzz_axis": "towards a neighbouring Ir"}}}, "structure": {"cell": {"a": 6.832, "b": 4.365, "c": 7.805}, "sites": [["Sc", "4c", 0.0066, 0.25, 0.1891], ["Ir", "4c", 0.2843, 0.25, 0.915], ["Sb", "4c", 0.18, 0.25, 0.5942]], "relaxed_in": "r²SCAN", "starting_structure": "a calculated one from the Alexandria database"}, "ground_state": {"method": "r²SCAN", "program": "dft", "energy_above_hull_meV_per_atom": 87, "magnetic_order": "none"}, "notes_on_the_results": {"notes": ["By Löwdin's projections, Sb's valence shell holds 1.53 s and 3.65 p electrons, of which the p orbital along the axis of Vzz holds 1.19 electrons, and the two across it 1.23 each on average. These counts move charge from anions to cations, so they compare only between sites with like neighbours, and to about 0.03 electron. In our tests an imbalance of under 0.2 electron followed the gradient poorly. In a few test crystals an s electron was worth about −19 mm/s of shift, and a p electron +1.", "The remaining notes are on the crystal's structure and ground state.", "The crystal lies 87 meV per atom above another structure of this formula, one from OQMD in space group F-43m."]}, "run_times": {"this_property": ["r²SCAN single point with electric field gradients, 2 runs (12 atoms): 15 s (400 k-points) and 23 s (792 k-points) on 16 vCPUs (Intel Xeon).", "r²SCAN single point (12 atoms, 400 k-points): 14 s on 16 vCPUs (AMD EPYC).", "Together these used 14 vCPU-minutes."]}}